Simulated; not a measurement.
{"material": "amorphous Ga₀.₉Ta₀.₁O₁.₆ on 4H-SiC", "family": "amorphous insulators on GaN and silicon carbide", "design": {"channel": "4H-SiC", "host": "Ga", "guest": "Ta", "share": 0.1, "nitrogen": 0}, "what": "one periodic stack of amorphous Ga₀.₉Ta₀.₁O₁.₆ and 4H-SiC(0001), with two interfaces", "formula": "Ga38Ta4C120H24O79Si120", "method": "Quenched from the melt with the learned potential PET-MAD, and partly relaxed in r²SCAN with the channel's inner planes held. The barriers use this stack's line-up, HSE06 edges for the channel, and dielectric-dependent PBE0 edges for the vibrating glass. The channel is two mirrored halves, whose backs are capped with hydrogen and face each other across a gap.", "check_against_measurements": {"summary": "Barriers for holes were compared with 18 photoemission values from three groups, mostly of simple oxides on GaN. A change of insulator within one group's values was 0.63 eV off, against 1.03 eV for predicting no change, but among the metal oxides alone it was hardly better than predicting no change. Barriers for electrons failed the same check (1.6 eV off, no better than no change), and oxynitrides, the interface's own dipole and the other properties are unchecked.", "properties": {"barrier for holes": {"bar": "missed, with an error in a change of 0.63 eV, where 0.5 was allowed and predicting no change gives 1.03", "least_change_taken_as_resolved": "0.65 eV"}}, "failed": {"barrier for electrons": "an error in a change of 1.63 eV, against a bar of 0.50 and 1.60 for predicting no change"}}, "known_limit": "Against 12 measured cases on GaN and SiC, ten of this method's conduction edges were within about 0.8 eV, as often high as low. MgO's was about 3 eV too low, and that of an oxide of Al and Ti 1.5 eV too high. So a change in the barrier for electrons between insulators was no better than predicting none.", "caveats": ["By our own rule, a cell is partly crystallised if its cations' strongest Bragg peak is over half a perfect crystal's. Glassy ones have 0.15 to 0.4 of it, and some lie between.", "The hybrid's gaps of these glasses can miss those of real films by about 2 eV either way. Silica's is 9.9 eV against a measured 8.9 (Afanas'ev and Stesmans, 2000), and MgO's barriers on GaN are 2.3 eV for holes and 0.1 for electrons, against a measured 1.2 and 2.8 (Supardan and colleagues, 2019)."], "quench_ps": 13.8, "partly_crystallised": false, "strongest_bragg_peak_of_the_cations": 0.238, "barriers_ev": {"electrons": -1.397, "holes": 3.26}, "r2scan_gap_at_one_k_point_ev": 1.159, "largest_force_left_ev_angstrom": 0.066, "structure_from_learned_potential": {"lattice_angstrom": [[9.228, 5.328, 0.0], [-9.228, 5.328, 0.0], [0.0, 0.0, 45.159]], "sites_fractional": [["Si", 0.0018, 0.5054, 0.6092], ["Si", 0.1681, 0.8343, 0.6068], ["Si", 0.9961, 0.9959, 0.6064], ["Si", 0.1648, 0.3332, 0.6077], ["Si", 0.3335, 0.668, 0.6084], ["Si", 0.3321, 0.1654, 0.6061], ["Si", 0.4943, 0.5014, 0.6057], ["Si", 0.6715, 0.8373, 0.6089], ["Si", 0.5007, 0.0023, 0.6074], ["Si", 0.6644, 0.3349, 0.6066], ["Si", 0.8281, 0.6631, 0.6052], ["Si", 0.8292, 0.166, 0.6088], ["C", 0.1677, 0.6678, 0.5931], ["C", 0.3343, 0.001, 0.5928], ["C", 0.1645, 0.1643, 0.5934], ["C", 0.3285, 0.5003, 0.5927], ["C", 0.5026, 0.8353, 0.5946], ["C", 0.4973, 0.3334, 0.5925], ["C", 0.6643, 0.6688, 0.5925], ["C", 0.8339, 0.0019, 0.5931], ["C", 0.6654, 0.1688, 0.5931], ["C", 0.8324, 0.4987, 0.5931], ["C", 0.9977, 0.8312, 0.5929], ["C", 0.9976, 0.3347, 0.5949], ["Si", 0.1668, 0.6664, 0.5516], ["Si", 0.3338, 0.0001, 0.5511], ["Si", 0.1661, 0.1662, 0.5513], ["Si", 0.332, 0.5002, 0.5513], ["Si", 0.5007, 0.8336, 0.552], ["Si", 0.4995, 0.333, 0.551], ["Si", 0.6662, 0.6677, 0.5511], ["Si", 0.8332, 0.0003, 0.5515], ["Si", 0.6666, 0.1672, 0.5514], ["Si", 0.8334, 0.4994, 0.5513], ["Si", 0.9995, 0.8329, 0.5511], ["Si", 0.9994, 0.3338, 0.5523], ["C", 0.1667, 0.5, 0.5373], ["C", 0.3333, 0.8333, 0.5373], ["C", 0.1667, 1.0, 0.5373], ["C", 0.3333, 0.3333, 0.5373], ["C", 0.5, 0.6667, 0.5373], ["C", 0.5, 0.1667, 0.5373], ["C", 0.6667, 0.5, 0.5373], ["C", 0.8333, 0.8333, 0.5373], ["C", 0.6667, 1.0, 0.5373], ["C", 0.8333, 0.3333, 0.5373], ["C", 0.0, 0.6667, 0.5373], ["C", 0.0, 0.1667, 0.5373], ["Si", 0.1667, 0.5, 0.4953], ["Si", 0.3333, 0.8333, 0.4953], ["Si", 0.1667, 1.0, 0.4953], ["Si", 0.3333, 0.3333, 0.4953], ["Si", 0.5, 0.6667, 0.4953], ["Si", 0.5, 0.1667, 0.4953], ["Si", 0.6667, 0.5, 0.4953], ["Si", 0.8333, 0.8333, 0.4953], ["Si", 0.6667, 1.0, 0.4953], ["Si", 0.8333, 0.3333, 0.4953], ["Si", 0.0, 0.6667, 0.4953], ["Si", 0.0, 0.1667, 0.4953], ["C", 0.1667, 0.6667, 0.4814], ["C", 0.3333, 0.0, 0.4814], ["C", 0.1667, 0.1667, 0.4814], ["C", 0.3333, 0.5, 0.4814], ["C", 0.5, 0.8333, 0.4814], ["C", 0.5, 0.3333, 0.4814], ["C", 0.6667, 0.6667, 0.4814], ["C", 0.8333, 0.0, 0.4814], ["C", 0.6667, 0.1667, 0.4814], ["C", 0.8333, 0.5, 0.4814], ["C", 0.0, 0.8333, 0.4814], ["C", 0.0, 0.3333, 0.4814], ["Si", 0.1667, 0.6667, 0.4396], ["Si", 0.3333, 0.0, 0.4396], ["Si", 0.1667, 0.1667, 0.4396], ["Si", 0.3333, 0.5, 0.4396], ["Si", 0.5, 0.8333, 0.4396], ["Si", 0.5, 0.3333, 0.4396], ["Si", 0.6667, 0.6667, 0.4396], ["Si", 0.8333, 0.0, 0.4396], ["Si", 0.6667, 0.1667, 0.4396], ["Si", 0.8333, 0.5, 0.4396], ["Si", 0.0, 0.8333, 0.4396], ["Si", 0.0, 0.3333, 0.4396], ["C", 1.0, 0.5, 0.4258], ["C", 0.1667, 0.8333, 0.4258], ["C", 0.0, 0.0, 0.4258], ["C", 0.1667, 0.3333, 0.4258], ["C", 0.3333, 0.6667, 0.4258], ["C", 0.3333, 0.1667, 0.4258], ["C", 0.5, 0.5, 0.4258], ["C", 0.6667, 0.8333, 0.4258], ["C", 0.5, 1.0, 0.4258], ["C", 0.6667, 0.3333, 0.4258], ["C", 0.8333, 0.6667, 0.4258], ["C", 0.8333, 0.1667, 0.4258], ["Si", 1.0, 0.5, 0.3838], ["Si", 0.1667, 0.8333, 0.3838], ["Si", 0.0, 0.0, 0.3838], ["Si", 0.1667, 0.3333, 0.3838], ["Si", 0.3333, 0.6667, 0.3838], ["Si", 0.3333, 0.1667, 0.3838], ["Si", 0.5, 0.5, 0.3838], ["Si", 0.6667, 0.8333, 0.3838], ["Si", 0.5, 1.0, 0.3838], ["Si", 0.6667, 0.3333, 0.3838], ["Si", 0.8333, 0.6667, 0.3838], ["Si", 0.8333, 0.1667, 0.3838], ["C", 0.1667, 0.6667, 0.3699], ["C", 0.3333, 0.0, 0.3699], ["C", 0.1667, 0.1667, 0.3699], ["C", 0.3333, 0.5, 0.3699], ["C", 0.5, 0.8333, 0.3699], ["C", 0.5, 0.3333, 0.3699], ["C", 0.6667, 0.6667, 0.3699], ["C", 0.8333, 0.0, 0.3699], ["C", 0.6667, 0.1667, 0.3699], ["C", 0.8333, 0.5, 0.3699], ["C", 0.0, 0.8333, 0.3699], ["C", 0.0, 0.3333, 0.3699], ["H", 0.1667, 0.6667, 0.3462], ["H", 0.3333, 0.0, 0.3462], ["H", 0.1667, 0.1667, 0.3462], ["H", 0.3333, 0.5, 0.3462], ["H", 0.5, 0.8333, 0.3462], ["H", 0.5, 0.3333, 0.3462], ["H", 0.6667, 0.6667, 0.3462], ["H", 0.8333, 0.0, 0.3462], ["H", 0.6667, 0.1667, 0.3462], ["H", 0.8333, 0.5, 0.3462], ["H", 0.0, 0.8333, 0.3462], ["H", 0.0, 0.3333, 0.3462], ["Si", 0.9974, 0.4981, 0.9999], ["Si", 0.1608, 0.8333, 0.9992], ["Si", 0.997, 0.0001, 1.0], ["Si", 0.1641, 0.3296, 0.0009], ["Si", 0.3297, 0.667, 0.9994], ["Si", 0.3296, 0.1641, 0.9997], ["Si", 0.4979, 0.4991, 0.9985], ["Si", 0.668, 0.8392, 0.9982], ["Si", 0.4946, 0.0016, 0.9993], ["Si", 0.6638, 0.3324, 0.9993], ["Si", 0.8349, 0.6705, 0.0015], ["Si", 0.8327, 0.1678, 0.0019], ["C", 0.1637, 0.6677, 0.0133], ["C", 0.3288, 0.9982, 0.0139], ["C", 0.1648, 0.1649, 0.0142], ["C", 0.3312, 0.5001, 0.0131], ["C", 0.4979, 0.8345, 0.0126], ["C", 0.4968, 0.3323, 0.0133], ["C", 0.6643, 0.6684, 0.0127], ["C", 0.8327, 0.0009, 0.0145], ["C", 0.6635, 0.1657, 0.014], ["C", 0.8309, 0.4998, 0.0136], ["C", 0.9997, 0.8367, 0.0149], ["C", 0.9999, 0.3339, 0.015], ["Si", 0.1663, 0.6671, 0.0553], ["Si", 0.3325, 0.9996, 0.0555], ["Si", 0.1663, 0.1661, 0.0558], ["Si", 0.3331, 0.5002, 0.0553], ["Si", 0.4998, 0.8337, 0.055], ["Si", 0.4994, 0.3332, 0.0552], ["Si", 0.6659, 0.667, 0.055], ["Si", 0.8333, 0.9997, 0.0559], ["Si", 0.6657, 0.1663, 0.0556], ["Si", 0.8328, 0.4997, 0.0555], ["Si", 0.0005, 0.8344, 0.0561], ["Si", 0.0003, 0.3336, 0.0561], ["C", 0.1667, 0.5, 0.0696], ["C", 0.3333, 0.8333, 0.0696], ["C", 0.1667, 1.0, 0.0696], ["C", 0.3333, 0.3333, 0.0696], ["C", 0.5, 0.6667, 0.0696], ["C", 0.5, 0.1667, 0.0696], ["C", 0.6667, 0.5, 0.0696], ["C", 0.8333, 0.8333, 0.0696], ["C", 0.6667, 1.0, 0.0696], ["C", 0.8333, 0.3333, 0.0696], ["C", 0.0, 0.6667, 0.0696], ["C", 0.0, 0.1667, 0.0696], ["Si", 0.1667, 0.5, 0.1115], ["Si", 0.3333, 0.8333, 0.1115], ["Si", 0.1667, 1.0, 0.1115], ["Si", 0.3333, 0.3333, 0.1115], ["Si", 0.5, 0.6667, 0.1115], ["Si", 0.5, 0.1667, 0.1115], ["Si", 0.6667, 0.5, 0.1115], ["Si", 0.8333, 0.8333, 0.1115], ["Si", 0.6667, 1.0, 0.1115], ["Si", 0.8333, 0.3333, 0.1115], ["Si", 0.0, 0.6667, 0.1115], ["Si", 0.0, 0.1667, 0.1115], ["C", 0.1667, 0.6667, 0.1255], ["C", 0.3333, 0.0, 0.1255], ["C", 0.1667, 0.1667, 0.1255], ["C", 0.3333, 0.5, 0.1255], ["C", 0.5, 0.8333, 0.1255], ["C", 0.5, 0.3333, 0.1255], ["C", 0.6667, 0.6667, 0.1255], ["C", 0.8333, 0.0, 0.1255], ["C", 0.6667, 0.1667, 0.1255], ["C", 0.8333, 0.5, 0.1255], ["C", 0.0, 0.8333, 0.1255], ["C", 0.0, 0.3333, 0.1255], ["Si", 0.1667, 0.6667, 0.1673], ["Si", 0.3333, 0.0, 0.1673], ["Si", 0.1667, 0.1667, 0.1673], ["Si", 0.3333, 0.5, 0.1673], ["Si", 0.5, 0.8333, 0.1673], ["Si", 0.5, 0.3333, 0.1673], ["Si", 0.6667, 0.6667, 0.1673], ["Si", 0.8333, 0.0, 0.1673], ["Si", 0.6667, 0.1667, 0.1673], ["Si", 0.8333, 0.5, 0.1673], ["Si", 0.0, 0.8333, 0.1673], ["Si", 0.0, 0.3333, 0.1673], ["C", 1.0, 0.5, 0.1811], ["C", 0.1667, 0.8333, 0.1811], ["C", 0.0, 0.0, 0.1811], ["C", 0.1667, 0.3333, 0.1811], ["C", 0.3333, 0.6667, 0.1811], ["C", 0.3333, 0.1667, 0.1811], ["C", 0.5, 0.5, 0.1811], ["C", 0.6667, 0.8333, 0.1811], ["C", 0.5, 1.0, 0.1811], ["C", 0.6667, 0.3333, 0.1811], ["C", 0.8333, 0.6667, 0.1811], ["C", 0.8333, 0.1667, 0.1811], ["Si", 1.0, 0.5, 0.223], ["Si", 0.1667, 0.8333, 0.223], ["Si", 0.0, 0.0, 0.223], ["Si", 0.1667, 0.3333, 0.223], ["Si", 0.3333, 0.6667, 0.223], ["Si", 0.3333, 0.1667, 0.223], ["Si", 0.5, 0.5, 0.223], ["Si", 0.6667, 0.8333, 0.223], ["Si", 0.5, 1.0, 0.223], ["Si", 0.6667, 0.3333, 0.223], ["Si", 0.8333, 0.6667, 0.223], ["Si", 0.8333, 0.1667, 0.223], ["C", 0.1667, 0.6667, 0.237], ["C", 0.3333, 0.0, 0.237], ["C", 0.1667, 0.1667, 0.237], ["C", 0.3333, 0.5, 0.237], ["C", 0.5, 0.8333, 0.237], ["C", 0.5, 0.3333, 0.237], ["C", 0.6667, 0.6667, 0.237], ["C", 0.8333, 0.0, 0.237], ["C", 0.6667, 0.1667, 0.237], ["C", 0.8333, 0.5, 0.237], ["C", 0.0, 0.8333, 0.237], ["C", 0.0, 0.3333, 0.237], ["H", 0.1667, 0.6667, 0.2607], ["H", 0.3333, 0.0, 0.2607], ["H", 0.1667, 0.1667, 0.2607], ["H", 0.3333, 0.5, 0.2607], ["H", 0.5, 0.8333, 0.2607], ["H", 0.5, 0.3333, 0.2607], ["H", 0.6667, 0.6667, 0.2607], ["H", 0.8333, 0.0, 0.2607], ["H", 0.6667, 0.1667, 0.2607], ["H", 0.8333, 0.5, 0.2607], ["H", 0.0, 0.8333, 0.2607], ["H", 0.0, 0.3333, 0.2607], ["Ga", 0.8342, 0.6275, 0.8259], ["Ga", 0.3682, 0.3022, 0.8775], ["Ga", 0.3024, 0.9793, 0.9371], ["O", 0.3132, 0.1487, 0.9632], ["O", 0.8416, 0.1758, 0.9657], ["Ga", 0.5726, 0.3176, 0.8126], ["Ta", 0.317, 0.6727, 0.9213], ["O", 0.3265, 0.8458, 0.913], ["Ga", 0.5196, 0.0949, 0.7319], ["O", 0.4851, 0.6711, 0.9128], ["O", 0.3331, 0.6694, 0.6441], ["O", 0.7045, 0.2101, 0.7483], ["O", 0.805, 0.7051, 0.8611], ["O", 0.7248, 0.2864, 0.8058], ["Ga", 0.6607, 0.7582, 0.7182], ["O", 0.8632, 0.6975, 0.9662], ["O", 0.6411, 0.5153, 0.8058], ["O", 0.6974, 0.8556, 0.6454], ["O", 0.4968, 0.342, 0.6883], ["O", 0.8375, 0.1407, 0.7008], ["O", 0.1386, 0.9886, 0.9189], ["Ga", 0.2899, 0.0368, 0.8232], ["O", 0.5549, 0.4445, 0.8907], ["O", 0.1577, 0.1878, 0.6997], ["O", 0.6826, 0.8623, 0.9628], ["O", 0.8093, 0.1525, 0.6441], ["O", 0.3254, 0.1573, 0.6439], ["O", 0.119, 0.0479, 0.8188], ["O", 0.9718, 0.6826, 0.9063], ["Ta", 0.961, 0.0972, 0.7262], ["O", 0.4012, 0.1831, 0.7937], ["Ga", 0.4971, 0.1801, 0.665], ["Ga", 0.6874, 0.6601, 0.7775], ["O", 0.7442, 0.6526, 0.7404], ["Ga", 0.8457, 0.8119, 0.667], ["O", 0.7737, 0.3651, 0.9076], ["Ga", 0.3503, 0.3504, 0.7067], ["Ga", 0.4925, 0.8324, 0.7784], ["O", 0.1737, 0.8431, 0.6422], ["Ga", 0.7974, 0.019, 0.9378], ["O", 0.7356, 0.6419, 0.9199], ["Ga", 0.6107, 0.1781, 0.9383], ["O", 0.6787, 0.0751, 0.9165], ["O", 0.1659, 0.3173, 0.6435], ["O", 0.3157, 0.3608, 0.7487], ["Ga", 0.0153, 0.3456, 0.9447], ["O", 0.9375, 0.238, 0.8103], ["Ga", 0.8908, 0.3807, 0.8297], ["O", 0.3727, 0.1318, 0.7307], ["O", 0.9923, 0.5761, 0.8147], ["O", 0.8496, 0.9066, 0.9112], ["Ga", 0.2944, 0.1819, 0.7602], ["O", 0.208, 0.6175, 0.7593], ["O", 0.6304, 0.9929, 0.8], ["Ga", 0.1556, 0.1574, 0.6594], ["Ga", 0.5346, 0.538, 0.9253], ["Ga", 0.7809, 0.163, 0.781], ["O", 0.8429, 0.0509, 0.7589], ["Ga", 0.3794, 0.6894, 0.6823], ["O", 0.999, 0.4855, 0.9644], ["Ga", 0.6991, 0.0182, 0.838], ["O", 0.0565, 0.764, 0.7489], ["O", 0.8118, 0.6527, 0.6414], ["O", 0.1931, 0.8696, 0.7984], ["O", 0.6596, 0.3263, 0.9636], ["O", 0.782, 0.4648, 0.851], ["Ga", 0.773, 0.8501, 0.8731], ["Ga", 0.1773, 0.1682, 0.939], ["Ga", 0.396, 0.7744, 0.8492], ["O", 0.1504, 0.8395, 0.9626], ["O", 0.0064, 0.5244, 0.645], ["Ga", 0.6707, 0.0191, 0.6704], ["O", 0.6804, 0.6554, 0.6873], ["Ta", 0.95, 0.8121, 0.9325], ["O", 0.0944, 0.055, 0.7568], ["O", 0.8693, 0.0276, 0.8517], ["O", 0.4799, 0.015, 0.9631], ["Ga", 0.1675, 0.6818, 0.796], ["O", 0.1511, 0.3074, 0.9643], ["O", 0.1457, 0.4839, 0.9162], ["O", 0.4362, 0.2142, 0.8498], ["O", 0.2069, 0.3074, 0.8544], ["O", 0.6485, 0.3408, 0.6436], ["O", 0.3327, 0.5231, 0.7061], ["Ta", 0.78, 0.5324, 0.8919], ["O", 0.857, 0.9137, 0.707], ["Ga", 0.1566, 0.4213, 0.8778], ["O", 0.2275, 0.7218, 0.6966], ["Ga", 0.898, 0.6519, 0.722], ["O", 0.9949, 0.0013, 0.9628], ["Ga", 0.4915, 0.0942, 0.8746], ["O", 0.4173, 0.9044, 0.7497], ["O", 0.2779, 0.6241, 0.8725], ["Ga", 0.8236, 0.2283, 0.8919], ["O", 0.9774, 0.7605, 0.6883], ["O", 0.0237, 0.3153, 0.7363], ["O", 0.8657, 0.7727, 0.7978], ["O", 0.3736, 0.9436, 0.8491], ["O", 0.4871, 0.5023, 0.641], ["Ga", 0.0458, 0.8929, 0.7801], ["Ga", 0.211, 0.4629, 0.74], ["O", 0.5943, 0.8384, 0.8568], ["Ga", 0.0442, 0.1616, 0.832], ["O", 0.3242, 0.6689, 0.963], ["Ga", 0.8475, 0.3049, 0.7179], ["O", 0.2826, 0.3125, 0.9112], ["O", 0.3557, 0.7266, 0.8089], ["O", 0.4876, 0.4895, 0.963], ["O", 0.5575, 0.8374, 0.6975], ["O", 0.9686, 0.3551, 0.8646], ["O", 0.9983, 0.9885, 0.6443], ["O", 0.9575, 0.2028, 0.9154], ["O", 0.5775, 0.7356, 0.7609], ["O", 0.8841, 0.4826, 0.7106], ["Ga", 0.0802, 0.6903, 0.6671], ["O", 0.4546, 0.1375, 0.9114], ["Ga", 0.6274, 0.4987, 0.6628], ["Ga", 0.2271, 0.776, 0.7348], ["O", 0.5832, 0.1208, 0.6934], ["O", 0.6778, 0.1503, 0.8608], ["O", 0.5068, 0.017, 0.6439]]}, "structure_after_r2scan": {"lattice_angstrom": [[9.228, 5.328, 0.0], [-9.228, 5.328, 0.0], [0.0, 0.0, 45.159]], "sites_fractional": [["Si", 0.0045, 0.5037, 0.6087], ["Si", 0.1705, 0.8337, 0.6064], ["Si", 0.998, 0.9943, 0.6068], ["Si", 0.1661, 0.3316, 0.608], ["Si", 0.3352, 0.6669, 0.608], ["Si", 0.3366, 0.1657, 0.6061], ["Si", 0.4982, 0.5014, 0.6064], ["Si", 0.6681, 0.8365, 0.6078], ["Si", 0.5011, 0.0018, 0.6062], ["Si", 0.6689, 0.335, 0.6054], ["Si", 0.833, 0.6648, 0.6046], ["Si", 0.8323, 0.1659, 0.6085], ["C", 0.1697, 0.6671, 0.593], ["C", 0.3352, 0.0009, 0.5924], ["C", 0.1667, 0.1635, 0.5939], ["C", 0.3314, 0.4992, 0.5934], ["C", 0.5007, 0.834, 0.5936], ["C", 0.5004, 0.3341, 0.5927], ["C", 0.6665, 0.6685, 0.5928], ["C", 0.8356, 0.0007, 0.5935], ["C", 0.6679, 0.1678, 0.5927], ["C", 0.836, 0.4995, 0.5927], ["C", 0.0011, 0.832, 0.5927], ["C", 0.0001, 0.3337, 0.5947], ["Si", 0.1673, 0.6663, 0.5514], ["Si", 0.3338, 0.0001, 0.5509], ["Si", 0.1663, 0.1658, 0.5514], ["Si", 0.3325, 0.5, 0.5515], ["Si", 0.4998, 0.8332, 0.5515], ["Si", 0.4998, 0.3332, 0.551], ["Si", 0.6663, 0.6674, 0.5511], ["Si", 0.8338, 0.0001, 0.5515], ["Si", 0.6672, 0.167, 0.5511], ["Si", 0.8341, 0.4995, 0.551], ["Si", 0.0001, 0.8332, 0.5509], ["Si", 0.9998, 0.3336, 0.5521], ["C", 0.1667, 0.5, 0.5373], ["C", 0.3333, 0.8333, 0.5373], ["C", 0.1667, 1.0, 0.5373], ["C", 0.3333, 0.3333, 0.5373], ["C", 0.5, 0.6667, 0.5373], ["C", 0.5, 0.1667, 0.5373], ["C", 0.6667, 0.5, 0.5373], ["C", 0.8333, 0.8333, 0.5373], ["C", 0.6667, 1.0, 0.5373], ["C", 0.8333, 0.3333, 0.5373], ["C", 0.0, 0.6667, 0.5373], ["C", 0.0, 0.1667, 0.5373], ["Si", 0.1667, 0.5, 0.4953], ["Si", 0.3333, 0.8333, 0.4953], ["Si", 0.1667, 1.0, 0.4953], ["Si", 0.3333, 0.3333, 0.4953], ["Si", 0.5, 0.6667, 0.4953], ["Si", 0.5, 0.1667, 0.4953], ["Si", 0.6667, 0.5, 0.4953], ["Si", 0.8333, 0.8333, 0.4953], ["Si", 0.6667, 1.0, 0.4953], ["Si", 0.8333, 0.3333, 0.4953], ["Si", 0.0, 0.6667, 0.4953], ["Si", 0.0, 0.1667, 0.4953], ["C", 0.1667, 0.6667, 0.4814], ["C", 0.3333, 0.0, 0.4814], ["C", 0.1667, 0.1667, 0.4814], ["C", 0.3333, 0.5, 0.4814], ["C", 0.5, 0.8333, 0.4814], ["C", 0.5, 0.3333, 0.4814], ["C", 0.6667, 0.6667, 0.4814], ["C", 0.8333, 0.0, 0.4814], ["C", 0.6667, 0.1667, 0.4814], ["C", 0.8333, 0.5, 0.4814], ["C", 0.0, 0.8333, 0.4814], ["C", 0.0, 0.3333, 0.4814], ["Si", 0.1667, 0.6667, 0.4396], ["Si", 0.3333, 0.0, 0.4396], ["Si", 0.1667, 0.1667, 0.4396], ["Si", 0.3333, 0.5, 0.4396], ["Si", 0.5, 0.8333, 0.4396], ["Si", 0.5, 0.3333, 0.4396], ["Si", 0.6667, 0.6667, 0.4396], ["Si", 0.8333, 0.0, 0.4396], ["Si", 0.6667, 0.1667, 0.4396], ["Si", 0.8333, 0.5, 0.4396], ["Si", 0.0, 0.8333, 0.4396], ["Si", 0.0, 0.3333, 0.4396], ["C", 1.0, 0.5, 0.4258], ["C", 0.1667, 0.8333, 0.4258], ["C", 0.0, 0.0, 0.4258], ["C", 0.1667, 0.3333, 0.4258], ["C", 0.3333, 0.6667, 0.4258], ["C", 0.3333, 0.1667, 0.4258], ["C", 0.5, 0.5, 0.4258], ["C", 0.6667, 0.8333, 0.4258], ["C", 0.5, 1.0, 0.4258], ["C", 0.6667, 0.3333, 0.4258], ["C", 0.8333, 0.6667, 0.4258], ["C", 0.8333, 0.1667, 0.4258], ["Si", 1.0, 0.5, 0.3838], ["Si", 0.1667, 0.8333, 0.3838], ["Si", 0.0, 0.0, 0.3838], ["Si", 0.1667, 0.3333, 0.3838], ["Si", 0.3333, 0.6667, 0.3838], ["Si", 0.3333, 0.1667, 0.3838], ["Si", 0.5, 0.5, 0.3838], ["Si", 0.6667, 0.8333, 0.3838], ["Si", 0.5, 1.0, 0.3838], ["Si", 0.6667, 0.3333, 0.3838], ["Si", 0.8333, 0.6667, 0.3838], ["Si", 0.8333, 0.1667, 0.3838], ["C", 0.1667, 0.6667, 0.3699], ["C", 0.3333, 0.0, 0.3699], ["C", 0.1667, 0.1667, 0.3699], ["C", 0.3333, 0.5, 0.3699], ["C", 0.5, 0.8333, 0.3699], ["C", 0.5, 0.3333, 0.3699], ["C", 0.6667, 0.6667, 0.3699], ["C", 0.8333, 0.0, 0.3699], ["C", 0.6667, 0.1667, 0.3699], ["C", 0.8333, 0.5, 0.3699], ["C", 0.0, 0.8333, 0.3699], ["C", 0.0, 0.3333, 0.3699], ["H", 0.1667, 0.6667, 0.3462], ["H", 0.3333, 0.0, 0.3462], ["H", 0.1667, 0.1667, 0.3462], ["H", 0.3333, 0.5, 0.3462], ["H", 0.5, 0.8333, 0.3462], ["H", 0.5, 0.3333, 0.3462], ["H", 0.6667, 0.6667, 0.3462], ["H", 0.8333, 0.0, 0.3462], ["H", 0.6667, 0.1667, 0.3462], ["H", 0.8333, 0.5, 0.3462], ["H", 0.0, 0.8333, 0.3462], ["H", 0.0, 0.3333, 0.3462], ["Si", 0.998, 0.4974, 0.9999], ["Si", 0.1615, 0.8318, 0.9996], ["Si", 0.998, 0.0001, 0.0002], ["Si", 0.1655, 0.329, 0.0012], ["Si", 0.3309, 0.6656, 0.9996], ["Si", 0.3311, 0.1639, 0.9999], ["Si", 0.5001, 0.4984, 0.9984], ["Si", 0.669, 0.8376, 0.9983], ["Si", 0.4957, 0.9994, 0.0002], ["Si", 0.6652, 0.3317, 0.9992], ["Si", 0.8356, 0.6696, 0.0015], ["Si", 0.8323, 0.1669, 0.002], ["C", 0.1647, 0.6665, 0.0132], ["C", 0.3296, 0.9974, 0.0138], ["C", 0.1661, 0.1644, 0.0142], ["C", 0.3328, 0.4992, 0.0129], ["C", 0.499, 0.8328, 0.0126], ["C", 0.4983, 0.3317, 0.0131], ["C", 0.6655, 0.6675, 0.0126], ["C", 0.8334, 0.0006, 0.0143], ["C", 0.6642, 0.1651, 0.0141], ["C", 0.8319, 0.4996, 0.0134], ["C", 0.0002, 0.8359, 0.0147], ["C", 0.0004, 0.3328, 0.0147], ["Si", 0.1663, 0.6668, 0.0554], ["Si", 0.3324, 0.9993, 0.0557], ["Si", 0.1664, 0.1659, 0.0559], ["Si", 0.3334, 0.4999, 0.0553], ["Si", 0.5, 0.8332, 0.0552], ["Si", 0.4997, 0.333, 0.0552], ["Si", 0.6661, 0.6668, 0.0551], ["Si", 0.8334, 0.9997, 0.0559], ["Si", 0.6658, 0.1662, 0.0558], ["Si", 0.8328, 0.4996, 0.0555], ["Si", 0.0005, 0.8343, 0.0561], ["Si", 0.0002, 0.3334, 0.0561], ["C", 0.1667, 0.5, 0.0696], ["C", 0.3333, 0.8333, 0.0696], ["C", 0.1667, 1.0, 0.0696], ["C", 0.3333, 0.3333, 0.0696], ["C", 0.5, 0.6667, 0.0696], ["C", 0.5, 0.1667, 0.0696], ["C", 0.6667, 0.5, 0.0696], ["C", 0.8333, 0.8333, 0.0696], ["C", 0.6667, 1.0, 0.0696], ["C", 0.8333, 0.3333, 0.0696], ["C", 0.0, 0.6667, 0.0696], ["C", 0.0, 0.1667, 0.0696], ["Si", 0.1667, 0.5, 0.1115], ["Si", 0.3333, 0.8333, 0.1115], ["Si", 0.1667, 1.0, 0.1115], ["Si", 0.3333, 0.3333, 0.1115], ["Si", 0.5, 0.6667, 0.1115], ["Si", 0.5, 0.1667, 0.1115], ["Si", 0.6667, 0.5, 0.1115], ["Si", 0.8333, 0.8333, 0.1115], ["Si", 0.6667, 1.0, 0.1115], ["Si", 0.8333, 0.3333, 0.1115], ["Si", 0.0, 0.6667, 0.1115], ["Si", 0.0, 0.1667, 0.1115], ["C", 0.1667, 0.6667, 0.1255], ["C", 0.3333, 0.0, 0.1255], ["C", 0.1667, 0.1667, 0.1255], ["C", 0.3333, 0.5, 0.1255], ["C", 0.5, 0.8333, 0.1255], ["C", 0.5, 0.3333, 0.1255], ["C", 0.6667, 0.6667, 0.1255], ["C", 0.8333, 0.0, 0.1255], ["C", 0.6667, 0.1667, 0.1255], ["C", 0.8333, 0.5, 0.1255], ["C", 0.0, 0.8333, 0.1255], ["C", 0.0, 0.3333, 0.1255], ["Si", 0.1667, 0.6667, 0.1673], ["Si", 0.3333, 0.0, 0.1673], ["Si", 0.1667, 0.1667, 0.1673], ["Si", 0.3333, 0.5, 0.1673], ["Si", 0.5, 0.8333, 0.1673], ["Si", 0.5, 0.3333, 0.1673], ["Si", 0.6667, 0.6667, 0.1673], ["Si", 0.8333, 0.0, 0.1673], ["Si", 0.6667, 0.1667, 0.1673], ["Si", 0.8333, 0.5, 0.1673], ["Si", 0.0, 0.8333, 0.1673], ["Si", 0.0, 0.3333, 0.1673], ["C", 1.0, 0.5, 0.1811], ["C", 0.1667, 0.8333, 0.1811], ["C", 0.0, 0.0, 0.1811], ["C", 0.1667, 0.3333, 0.1811], ["C", 0.3333, 0.6667, 0.1811], ["C", 0.3333, 0.1667, 0.1811], ["C", 0.5, 0.5, 0.1811], ["C", 0.6667, 0.8333, 0.1811], ["C", 0.5, 1.0, 0.1811], ["C", 0.6667, 0.3333, 0.1811], ["C", 0.8333, 0.6667, 0.1811], ["C", 0.8333, 0.1667, 0.1811], ["Si", 1.0, 0.5, 0.223], ["Si", 0.1667, 0.8333, 0.223], ["Si", 0.0, 0.0, 0.223], ["Si", 0.1667, 0.3333, 0.223], ["Si", 0.3333, 0.6667, 0.223], ["Si", 0.3333, 0.1667, 0.223], ["Si", 0.5, 0.5, 0.223], ["Si", 0.6667, 0.8333, 0.223], ["Si", 0.5, 1.0, 0.223], ["Si", 0.6667, 0.3333, 0.223], ["Si", 0.8333, 0.6667, 0.223], ["Si", 0.8333, 0.1667, 0.223], ["C", 0.1667, 0.6667, 0.237], ["C", 0.3333, 0.0, 0.237], ["C", 0.1667, 0.1667, 0.237], ["C", 0.3333, 0.5, 0.237], ["C", 0.5, 0.8333, 0.237], ["C", 0.5, 0.3333, 0.237], ["C", 0.6667, 0.6667, 0.237], ["C", 0.8333, 0.0, 0.237], ["C", 0.6667, 0.1667, 0.237], ["C", 0.8333, 0.5, 0.237], ["C", 0.0, 0.8333, 0.237], ["C", 0.0, 0.3333, 0.237], ["H", 0.1667, 0.6667, 0.2607], ["H", 0.3333, 0.0, 0.2607], ["H", 0.1667, 0.1667, 0.2607], ["H", 0.3333, 0.5, 0.2607], ["H", 0.5, 0.8333, 0.2607], ["H", 0.5, 0.3333, 0.2607], ["H", 0.6667, 0.6667, 0.2607], ["H", 0.8333, 0.0, 0.2607], ["H", 0.6667, 0.1667, 0.2607], ["H", 0.8333, 0.5, 0.2607], ["H", 0.0, 0.8333, 0.2607], ["H", 0.0, 0.3333, 0.2607], ["Ga", 0.8751, 0.6228, 0.8257], ["Ga", 0.3785, 0.2793, 0.8799], ["Ga", 0.3122, 0.9794, 0.9382], ["O", 0.314, 0.1469, 0.9632], ["O", 0.8368, 0.1733, 0.9653], ["Ga", 0.6289, 0.3183, 0.8024], ["Ta", 0.3227, 0.6658, 0.9213], ["O", 0.3319, 0.8403, 0.9131], ["Ga", 0.5625, 0.0885, 0.7313], ["O", 0.4932, 0.6666, 0.914], ["O", 0.332, 0.6675, 0.6445], ["O", 0.7454, 0.1995, 0.7487], ["O", 0.8253, 0.6932, 0.8597], ["O", 0.7746, 0.2827, 0.8048], ["Ga", 0.6952, 0.7595, 0.7178], ["O", 0.8623, 0.6953, 0.9658], ["O", 0.6914, 0.5113, 0.8022], ["O", 0.6715, 0.8503, 0.644], ["O", 0.5292, 0.342, 0.688], ["O", 0.8907, 0.1469, 0.7018], ["O", 0.1479, 0.9857, 0.9191], ["Ga", 0.3222, 0.0297, 0.8264], ["O", 0.565, 0.4324, 0.8917], ["O", 0.192, 0.1835, 0.6997], ["O", 0.6855, 0.858, 0.9626], ["O", 0.8158, 0.154, 0.6441], ["O", 0.338, 0.1606, 0.644], ["O", 0.1504, 0.0401, 0.8178], ["O", 0.9822, 0.6731, 0.9068], ["Ta", 0.0014, 0.0928, 0.7264], ["O", 0.4411, 0.1843, 0.7963], ["Ga", 0.5199, 0.1812, 0.6646], ["Ga", 0.7352, 0.6663, 0.7764], ["O", 0.7874, 0.6523, 0.7396], ["Ga", 0.898, 0.8043, 0.6699], ["O", 0.7906, 0.3583, 0.9073], ["Ga", 0.3832, 0.3438, 0.7073], ["Ga", 0.5284, 0.8263, 0.7789], ["O", 0.1791, 0.8407, 0.642], ["Ga", 0.8085, 0.0126, 0.9386], ["O", 0.7497, 0.6415, 0.9175], ["Ga", 0.6248, 0.1701, 0.9404], ["O", 0.686, 0.0658, 0.9163], ["O", 0.1673, 0.3139, 0.6439], ["O", 0.361, 0.3611, 0.7491], ["Ga", 0.0165, 0.3447, 0.9455], ["O", 0.9844, 0.2388, 0.8095], ["Ga", 0.9367, 0.379, 0.8301], ["O", 0.4294, 0.1451, 0.7329], ["O", 0.0323, 0.5713, 0.8141], ["O", 0.8652, 0.9031, 0.911], ["Ga", 0.3378, 0.1825, 0.7616], ["O", 0.2528, 0.617, 0.7593], ["O", 0.668, 0.9864, 0.8], ["Ga", 0.1693, 0.159, 0.6589], ["Ga", 0.5538, 0.5417, 0.9258], ["Ga", 0.8263, 0.152, 0.7815], ["O", 0.8845, 0.0393, 0.7598], ["Ga", 0.4116, 0.6778, 0.6806], ["O", 0.9982, 0.4846, 0.9642], ["Ga", 0.7159, 0.0051, 0.8393], ["O", 0.1036, 0.7642, 0.7505], ["O", 0.8279, 0.6563, 0.6409], ["O", 0.2359, 0.8696, 0.8], ["O", 0.6641, 0.3237, 0.9633], ["O", 0.824, 0.4636, 0.8513], ["Ga", 0.7976, 0.8402, 0.8728], ["Ga", 0.1741, 0.1627, 0.9399], ["Ga", 0.4201, 0.75, 0.8502], ["O", 0.1507, 0.8371, 0.9625], ["O", 0.0148, 0.5196, 0.6446], ["Ga", 0.6699, 0.0036, 0.6656], ["O", 0.7127, 0.659, 0.6868], ["Ta", 0.9626, 0.8058, 0.9327], ["O", 0.1414, 0.0539, 0.7566], ["O", 0.8916, 0.0152, 0.8501], ["O", 0.4834, 0.0098, 0.9637], ["Ga", 0.2075, 0.6814, 0.7956], ["O", 0.152, 0.3058, 0.9645], ["O", 0.15, 0.4784, 0.917], ["O", 0.4207, 0.1638, 0.8568], ["O", 0.2293, 0.2923, 0.8543], ["O", 0.662, 0.3421, 0.6424], ["O", 0.3614, 0.5126, 0.7053], ["Ta", 0.7929, 0.5225, 0.8911], ["O", 0.8963, 0.9089, 0.7073], ["Ga", 0.1779, 0.3942, 0.882], ["O", 0.2644, 0.7173, 0.6964], ["Ga", 0.9449, 0.6488, 0.7245], ["O", 0.9961, 0.0025, 0.9624], ["Ga", 0.5021, 0.0624, 0.8788], ["O", 0.4563, 0.9019, 0.7501], ["O", 0.2944, 0.6018, 0.8731], ["Ga", 0.8361, 0.2198, 0.8917], ["O", 0.0156, 0.7459, 0.6894], ["O", 0.0686, 0.3102, 0.7401], ["O", 0.9088, 0.7698, 0.7979], ["O", 0.4058, 0.9195, 0.8505], ["O", 0.4987, 0.5051, 0.6423], ["Ga", 0.0911, 0.8996, 0.7825], ["Ga", 0.2539, 0.4605, 0.7411], ["O", 0.6197, 0.8221, 0.857], ["Ga", 0.072, 0.1507, 0.832], ["O", 0.3257, 0.6656, 0.963], ["Ga", 0.899, 0.3037, 0.7206], ["O", 0.2751, 0.303, 0.9098], ["O", 0.392, 0.7168, 0.809], ["O", 0.4945, 0.4881, 0.9627], ["O", 0.58, 0.8262, 0.6986], ["O", 0.9922, 0.3355, 0.8656], ["O", 0.0056, 0.9845, 0.6453], ["O", 0.966, 0.1948, 0.917], ["O", 0.6185, 0.7351, 0.7607], ["O", 0.9389, 0.4822, 0.7155], ["Ga", 0.1246, 0.6849, 0.6659], ["O", 0.4687, 0.1309, 0.9135], ["Ga", 0.6472, 0.5023, 0.6617], ["Ga", 0.2688, 0.7716, 0.7345], ["O", 0.6086, 0.1108, 0.6919], ["O", 0.6911, 0.1364, 0.8612], ["O", 0.5084, 0.0163, 0.6429]]}, "definitions": "The barrier for holes is the channel's valence edge less the insulator's, and that for electrons is the insulator's conduction edge less the channel's. By our own rule, the glass's valence edge passes over one filled level for every 20 anions, which in oxides usually puts it 0.2 to 0.7 eV under the highest, and with nitrogen can put it further. Its conduction edge passes over up to as many empty levels that are spread over fewer than ten atoms.", "run_times": ["r²SCAN and HSE06 on the channel's crystal (8 atoms): 8 s on 16 vCPUs (Intel Xeon).", "melt, quench and vibrations of the glass with PET-MAD, 6 runs (120 atoms): 2,611 to 5,065 s each on 4 vCPUs (AMD EPYC).", "r²SCAN relaxation of the glass in the DFT code, 6 runs (120 atoms): 136 to 478 s each on 16 vCPUs (AMD EPYC, Intel Xeon).", "levels of the glass in the DFT code, once with HSE06 and twice with dielectric-dependent PBE0, 6 runs (120 atoms): 366 to 683 s each on 16 vCPUs (AMD EPYC).", "melt and quench of the insulator on the channel with PET-MAD, 10 runs (289 atoms): 728 to 1,948 s each on 16 vCPUs (AMD EPYC, Intel Xeon).", "r²SCAN relaxation of the stack in the DFT code, 10 runs (385 atoms): 192 to 525 s each on 16 vCPUs (AMD EPYC, Intel Xeon)."]}